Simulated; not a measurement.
{"material": "amorphous Y₀.₇Hf₀.₃O₁.₆₅ on monolayer MoSe₂", "family": "amorphous insulators on monolayer channels", "design": {"channel": "MoSe2", "host": "Y", "guest": "Hf", "share": 0.3, "nitrogen": 0}, "what": "band alignment of amorphous Y₀.₇Hf₀.₃O₁.₆₅ and monolayer MoSe₂, as the mean of 16 stacks", "method": "A stack is periodic, with one perfect trigonal prismatic sheet of 12 formula units between the two faces of a film of the insulator. The film was melted and quenched alone by the learned potential PET-MAD, with every mass set to 25 u, and four hydrogens on each face, which extra anions balance (two H₂O in an oxide). Restraints kept it within 21 Å, the anions apart, and each hydrogen on an anion near its face. That potential, with D3's dispersion, laid the sheet on the film and set the stack's height. Then r²SCAN+rVV10 relaxed its atoms for up to about eight steps at Γ, and r²SCAN at one other k-point lined up the sheet and the film's middle by the potentials at their atoms. The insulator's edges are medians over 6 cells of the glass alone, which PET-MAD quenched and r²SCAN relaxed. They are from PBE0 with 1/ε∞ of exact exchange, in one snapshot of PET-MAD's zero-point and 300 K vibrations. The sheet is cut from the 2H crystal, as r²SCAN+rVV10 relaxes that. Its edges are the free sheet's in HSE06, each moved as spin–orbit coupling moves r²SCAN's. The code is our DFT code, but for the crystal, the spin–orbit shifts and the glass's ε∞, which are VASP's. The optical permittivity is from r²SCAN in VASP.", "check_against_measurements": {"summary": "This method failed its check, against 20 barriers for holes by photoemission on MoS₂ and WS₂ of one or more layers. A change of insulator was 1.31 eV off (root mean square), where 0.5 was allowed and predicting no change gives 1.28. The values were 1.0 eV off, and the worst, one each of TiO₂ and ZnO, 2.5 eV. Three changes of channel on silica were 0.95 eV off, against 0.57. Six conduction edges by internal photoemission were from 0.4 eV too low to 1.4 eV too high. These figures are from before hydrogen was tethered to the anions in the melt. The channel's gap, which the barrier for electrons subtracts, is unchecked, as are the density, the permittivity and the bonds.", "properties": {}}, "caveats": ["The barriers rest on the dipoles of the film's faces, which the potential and the assumed amount of hydrogen set, and the standard errors leave that out. The potential feels no long-range field, and nothing keeps a film unpolarised. So a stack's barriers are for the film's middle, between faces whose own can differ by 2 eV. An insulator that is grown on a sheet may meet it quite differently, and its screening of the sheet's gap isn't included.", "A stack has a gap if r²SCAN gives it over 0.3 eV at its one k-point. The others are averaged in, and the mean is unsound if they are the majority.", "By our own rule, a cell is partly crystallised if its cations' strongest Bragg peak is over half a perfect crystal's. Glassy ones have 0.15 to 0.4 of it, and some lie between.", "The hybrid's gaps of these glasses can miss those of real films by about 2 eV either way. Silica's is 9.9 eV against a measured 8.9 (Afanas'ev and Stesmans, 2000).", "The quick quench leaves defects in some films, such as molecules of water, or silicon with under four anions."], "percent_of_stacks_with_a_gap": 100.0, "channel_gap_ev": 1.799, "values": {"electron_barrier_ev": 2.938, "hole_barrier_ev": 1.156, "insulator_gap_ev": 5.893, "density_g_cm3": 6.25, "optical_permittivity": 3.894}, "standard_errors_of_sampling": {"electron_barrier_ev": 0.133, "hole_barrier_ev": 0.074, "insulator_gap_ev": 0.127, "density_g_cm3": 0.062, "optical_permittivity": 0.026}, "standard_deviation_between_stacks_ev": 0.178, "with_the_glass_edges_from": {"r2scan": {"electron_barrier_ev": 2.417, "hole_barrier_ev": 0.132}, "hse06": {"electron_barrier_ev": 2.698, "hole_barrier_ev": 0.842}, "dielectric_dependent_pbe0_at_rest": {"electron_barrier_ev": 3.064, "hole_barrier_ev": 1.278}}, "partly_crystallised_but_counted_with_the_rest": {"stacks": "2 of 16", "cells_of_the_glass": "0 of 6"}, "estimate_for_four_sheets": {"how": "No such stack was calculated. Four free sheets' edges are placed by the potentials at their outermost sheet's atoms, in the monolayer's line-up. They are from a 6×6 k-mesh, which can widen the gap by about 0.1 eV.", "electron_barrier_ev": 2.977, "hole_barrier_ev": 1.377, "channel_gap_ev": 1.539}, "definitions": "The barrier for holes is the channel's valence edge less the insulator's, and that for electrons is the insulator's conduction edge less the channel's. By our own rule, the glass's valence edge passes over one filled level for every 20 anions, which in oxides usually puts it 0.2 to 0.7 eV under the highest, and with nitrogen can put it further. Its conduction edge passes over up to as many empty levels that are spread over fewer than ten atoms.", "run_times": ["r²SCAN and HSE06 on the channel in our DFT code, 2 runs (3 to 12 atoms): 10 to 58 s each on 16 vCPUs (AMD EPYC).", "melt, quench and vibrations of the glass with PET-MAD, 6 runs (98 atoms): 1,055 to 2,148 s each on 4 vCPUs (AMD EPYC, Intel Xeon).", "r²SCAN relaxation of the glass in our DFT code, 6 runs (98 atoms): 150 to 453 s each on 16 vCPUs (AMD EPYC, Intel Xeon).", "levels of the glass in our DFT code, once with HSE06 and twice with dielectric-dependent PBE0, 6 runs (98 atoms): 297 to 705 s each on 16 vCPUs (AMD EPYC, Intel Xeon).", "melt and quench of the film with PET-MAD, 16 runs (126 atoms): 687 to 2,467 s each on 4 vCPUs (AMD EPYC, Intel Xeon).", "relaxation of the sheet on the film with PET-MAD and D3, 16 runs (162 atoms): 299 to 613 s each on 4 vCPUs (AMD EPYC, Intel Xeon).", "r²SCAN+rVV10 relaxation of the stack in our DFT code, 16 runs (162 atoms): 86 to 252 s each on 16 vCPUs (AMD EPYC, Intel Xeon)."]}